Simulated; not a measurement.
{"formula": "Bi12GeO20", "space_group": "I23", "property": "point defect", "of": {"defect": "N on O's site", "site": ["O", "8c", 0.3049, 0.3049, 0.3049]}, "method": {"name": "HSE06 supercell at one k-point, with the atoms held where r²SCAN left them after a search in PBEsol, and corrected for its size", "program": "VASP 6.6.1, with our DFT code for the band gap and the permittivities, and pydefect 0.10.1 for the correction", "known_error": "Only two deep acceptors' levels were checked, which were 0.06 and 0.13 eV deeper than measured."}, "notes": ["Charges from +3 to −1 were calculated, in a supercell of 66 atoms whose images lie 10.2 Å apart. There, at one mean-value k-point, away from Γ, VASP relaxed 17 defect structures with PBEsol, and then, with r²SCAN, the best at each charge that the defect held. A relaxation stops, often at its first step in the second functional, once it is predicted to gain under 4 meV more in the first or 8 meV in the second, and that gain is counted. One that runs out of steps may have up to 50 meV left. The size correction (after Kumagai and Oba) uses a static permittivity of 37. Of three sites it is on the one that is lowest at a charge of −1, by 0.06 and 0.08 eV in PBEsol. Its other charges were started only there, and on another site its levels may differ.", "In such a compound of Bi, HSE06's gap may be too wide as well as too narrow, and the levels' depths err with it.", "The remaining notes are on the crystal's structure and ground state.", "With spin–orbit coupling a gap in r²SCAN is usually too narrow, so it needn't be nearer the real one than the gap without."], "caution": "Some of these results are doubtful; see the notes after them.", "values": {"host_band_gap_eV": 3.62, "stable_charges": [3, 2, -1], "further_charges_may_be_stable": true, "transition_levels": [{"charges": "+3/+2", "above_valence_band_eV": 1.28, "below_conduction_band_eV": 2.34}, {"charges": "+2/-1", "above_valence_band_eV": 1.31, "below_conduction_band_eV": 2.31}]}, "structure": {"cell": {"a": 10.191}, "sites": [["Bi", "24f", 0.0165, 0.1762, 0.6813], ["Ge", "2a", 0, 0, 0], ["O", "8c", 0.1004, 0.1004, 0.1004], ["O", "8c", 0.3049, 0.3049, 0.3049], ["O", "24f", 0.0127, 0.3663, 0.2514]], "relaxed_in": "r²SCAN", "starting_structure": "a measured one from the Crystallography Open Database"}, "ground_state": {"method": "r²SCAN", "program": "our DFT code", "energy_above_hull_meV_per_atom": 0, "magnetic_order": "none"}, "notes_on_the_results": {"notes": ["VASP then ran HSE06 on five of the defect's structures and on the perfect cell, with the atoms held. Those are the states that were stable in r²SCAN or might become so, and the hybrid hasn't tested any other charge. The valence-band top is the perfect cell's highest level, moved by r²SCAN's step from its k-point to the true top, and the gap of 3.6 eV is HSE06's by our DFT code. These values leave out spin–orbit coupling, which narrows the ground state's gap by 0.32 eV.", "As the Fermi level rises through the gap, the defect's charge goes from +3 to +2, then −1. (+3/+2) lies 1.28 eV above the valence-band top and 2.34 eV below the conduction-band bottom. (+2/−1) lies 1.31 eV above the valence-band top and 2.31 eV below the conduction-band bottom. It takes more than one electron at once (negative U), and there the charge +1 lies 0.64 eV higher and 0 lies 0.30 eV higher.", "Counting from the valence-band top, the study from r²SCAN's energies, in the same gap, has (+3/−1) at 1.25 eV.", "At a charge of −1, it has 3 Bi at 2.18 Å, where O had 3 Bi at 2.22 Å. At a charge of +2, with one unpaired electron and 89% of the atoms' spin on one N and one O, it has 1 O at 1.34 Å and 1 Bi at 2.23 Å, where O had 3 Bi at 2.22 Å (of which 2 Bi are now 2.48 to 3.75 Å away), and lies 1.4 Å off the site, and one Bi atom has moved 0.7 Å off its site. At a charge of +3, it has 1 O at 1.25 Å and 1 Bi at 2.28 Å, where O had 3 Bi at 2.22 Å (of which 2 Bi are now 2.81 to 3.93 Å away), and lies 1.6 Å off the site, and one Bi atom has moved 1.0 Å away from the defect's site.", "At a charge of +3, HSE06 leaves a force of 1.2 eV/Å, net of any in the perfect cell, on an atom, so that state might gain up to some tenths of an eV by relaxing.", "No charge more positive than +3 was calculated, though it may reach one, so a level may be missing. Only the nearest neighbours are listed, so longer bonds may be left out.", "The remaining notes are on the crystal's structure and ground state.", "The ground state's band edges weren't searched for again with spin–orbit coupling, so its gap with that may be too wide.", "Without spin–orbit coupling, a wide gap in r²SCAN of an oxide of Bi is typically within about 10% of the measured edge of absorption."]}, "run_times": {"this_property": ["Our DFT code, r²SCAN single point (33 atoms, 5×5×5 k-mesh): 55 s on 4 vCPUs (Intel Xeon 6975P-C).", "Our DFT code, HSE06 single point with band energies (33 atoms, 3×3×3 k-mesh, bands at 2 k-points): 2.7 min on 16 vCPUs (Intel Xeon).", "Our DFT code, r²SCAN single point with band energies (33 atoms, 32 k-points, bands at 4 k-points): 27 s on 4 vCPUs (AMD EPYC).", "Our DFT code, r²SCAN DFPT Γ-point phonons, permittivity and Born charges with their ground state (33 atoms, 3×3×3 k-mesh, further k-points of its own for the field's response): 2.0 min on 16 vCPUs (AMD EPYC).", "pydefect, finite-size charge corrections, 22 runs: 2 to 3 s each on 4 vCPUs (AMD EPYC), summing to 54 s.", "Its runs, timed or not, include those on the perfect crystal, and the semilocal search for the defect's structures."]}}